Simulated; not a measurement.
{"formula": "ZrTi2Nb", "space_group": "P4/mmm", "property": "relaxed structure and formation energy", "method": {"name": "r²SCAN", "program": "dft", "known_error": "On alloys and other crystals with few anions or none in our tests, it missed measured formation enthalpies by 0.05 eV per atom and volumes by 1.5% on average. Its competing phases and elements may have used any of our builds. Put on one zero, their energies agreed within 0.13 meV per atom in nine of ten, but about one magnetic run in fifty ended in another state."}, "notes": ["A learned potential took the relaxation's first steps, and DFT finished it. No distortion of lower symmetry was looked for, except any that an order of spins or orbitals brings, so the crystal may be unstable against one.", "The hull is built from a list of measured and predicted phases of these elements, in the same method. Most of those were relaxed by a learned potential and then loosely by DFT, which in a few left the potential's cell as it was.", "In our tests the cohesive energies of 22 transition metals missed by 0.4 eV per atom on average, and a compound carries its elements' errors in proportion.", "The states at the Fermi level are averaged over about 0.1 eV.", "The formation energy is relative to ω-Zr (lower in r²SCAN than its usual form), ω-Ti (lower in r²SCAN than its usual form) and bcc Nb.", "Our list of phases has no other structure of this formula, so none was compared.", "r²SCAN can give a metal moments that are too large, or that the real one lacks, and can choose the wrong order."], "values": {"formation_energy_eV_per_atom": 0.039, "energy_above_hull_meV_per_atom": 39, "cohesive_energy_eV_per_atom": 5.33, "band_gap_eV": 0.0, "states_at_fermi_level_per_eV_per_atom": 0.97, "unenhanced_sommerfeld_coefficient_mJ_per_K2_per_mol_of_atoms": 2.28, "density_g_per_cm3": 6.02, "volume_Å3_per_atom": 19.31, "magnetic_order": "antiferromagnetic", "kind_of_order_is_decided_in_this_method": true, "net_moment_μB_per_formula_unit": 0.0, "dimensions_of_bonding": 3, "is_polar": false, "nearest_neighbours_Å": {"Ti–Nb": 2.82, "Zr–Ti": 3.04}, "neighbours": {"Zr": "8 Ti at 3.04 Å, 4 Zr at 3.38 Å and 2 Nb at 3.38 Å", "Ti": "4 Nb at 2.82 Å, 5 Ti (1 at 3.00 and 4 at 3.38 Å) and 4 Zr at 3.04 Å", "Nb": "8 Ti at 2.82 Å, 4 Nb at 3.38 Å and 2 Zr at 3.38 Å"}, "lowest_mixture_of_other_formulas": [{"formula": "Ti", "share_of_atoms": 0.5}, {"formula": "Nb", "share_of_atoms": 0.25}, {"formula": "Zr", "share_of_atoms": 0.25}], "energy_above_that_mixture_meV_per_atom": 39}, "structure": {"cell": {"a": 3.378, "c": 6.767}, "sites": [["Zr", "1a", 0, 0, 0], ["Ti", "2h", 0.5, 0.5, 0.2787], ["Nb", "1b", 0, 0, 0.5]], "relaxed_in": "r²SCAN", "before_relaxation": {"source": "a calculated one from the Alexandria database", "space_group": "P4/mmm", "cell": {"a": 3.34, "c": 6.766}, "sites": [["Zr", "1a", 0, 0, 0], ["Ti", "2h", 0.5, 0.5, 0.2822], ["Nb", "1b", 0, 0, 0.5]]}}, "run_times": {"relaxation_and_ground_state": ["The learned potential PET-MAD, first guess at the structure, which DFT may not use (4 atoms): 11 s on 4 vCPUs (AMD EPYC).", "r²SCAN single point, 23 runs: from 5 s (4 atoms, 400 k-points, light settings) to 34 s (8 atoms, 576 k-points, spin-polarised) on 4 vCPUs (AMD EPYC), summing to 4.8 min.", "r²SCAN relaxation, 2 runs (4 atoms, 486 k-points): 14 s (7 steps) and 14 s (8 steps) on 4 vCPUs (AMD EPYC).", "r²SCAN relaxation, 2 runs (6 steps): 13 s (4 atoms, 2,744 k-points) and 15 s (8 atoms, 256 k-points, spin-polarised) on 16 vCPUs (AMD EPYC).", "r²SCAN single point with band energies (8 atoms, 576 k-points, bands at 157 k-points, spin-polarised): 16 s on 16 vCPUs (AMD EPYC).", "Together these used 34 vCPU-minutes."]}}